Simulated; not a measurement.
{"formula": "MgNiRhSn", "space_group": "F-43m", "property": "Mössbauer parameters", "of": {"nucleus": "119Sn"}, "method": {"name": "r²SCAN", "program": "dft", "known_error": "In our tests its isomer shifts missed 27 measured ones by 0.12 mm/s on average, and its splittings were typically a quarter off, and too large for tin(II)."}, "notes": ["The parameters are for atoms at rest. Velocities are for the γ ray of 23.87 keV.", "The isomer shift is against CaSnO₃ or SnO₂, from the density at the nucleus by a straight line that is fitted to the measured shifts of 27 sites. How well it ranks similar crystals hasn't been tested.", "The values leave out spin–orbit coupling."], "values": {"sites": {"Sn": {"isomer_shift_mm_per_s": 1.24, "quadrupole_splitting_mm_per_s": 0}}}, "structure": {"cell": {"a": 6.219}, "sites": [["Mg", "4a", 0, 0, 0], ["Ni", "4c", 0.25, 0.25, 0.25], ["Rh", "4d", 0.75, 0.75, 0.75], ["Sn", "4b", 0.5, 0.5, 0.5]], "relaxed_in": "r²SCAN", "starting_structure": "a calculated one from the Open Quantum Materials Database"}, "ground_state": {"method": "r²SCAN", "program": "dft", "energy_above_hull_meV_per_atom": 52, "magnetic_order": "none"}, "notes_on_the_results": {"notes": ["By Löwdin's projections, Sn's valence shell holds 1.41 s and 3.29 p electrons. These counts move charge from anions to cations, so they compare only between sites with like neighbours, and to about 0.03 electron. In a few test crystals an s electron was worth about +3.6 mm/s of shift, and a p electron −0.4."]}, "run_times": {"this_property": ["r²SCAN single point with electric field gradients, 2 runs (4 atoms): 18 s (19×19×19 k-mesh) and 40 s (26×26×26 k-mesh) on 4 vCPUs (AMD EPYC).", "r²SCAN single point (4 atoms, 15×15×15 k-mesh): 15 s on 4 vCPUs (AMD EPYC).", "Together these used 4.9 vCPU-minutes."]}}